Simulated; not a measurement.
{"formula": "CaIn2O4", "space_group": "Pnma", "property": "Seebeck coefficient against doping and temperature", "of": {"carriers": "electrons"}, "method": {"name": "Boltzmann equation at a constant relaxation time, on r²SCAN's bands with spin–orbit coupling", "program": "The DFT code and BoltzTraP2 26.3.1", "known_error": "In our only tests with gaps over 1 eV in r²SCAN, on three oxides and TiCoSb, whose gaps reach 2.2 eV, it fell short of all 14 measured coefficients, typically by a third. Our checks add no k-points between the lines that a note describes, so a value can occasionally be off by several times what they show, above all where many bands cross near an edge, as in a supercell."}, "notes": ["Each mass is that of one parabolic band with as many electrons and the same conductivity or Seebeck coefficient.", "The values without an axis are for grains of all orientations side by side.", "While one sign of carrier conducts, the coefficient depends on how the relaxation time changes with energy, and not on its length. The second set of values has scattering in proportion to the density of states, which in doped crystals missed measurements by more, nearly always falling short, and sometimes had the wrong sign.", "The highest power factor is sought among the dopings of 10¹⁷ to 10²¹ per cm³ that give the coefficient the carriers' own sign, and leave the Fermi level within 0.5 eV of the gap.", "Doping only moves the Fermi level in the static crystal's bands, which is crude at 10²¹ per cm³. Phonon drag and polarons are left out, and whether the crystal can be so doped or so heated isn't calculated.", "The remaining notes are on the crystal's structure and ground state.", "The gap in r²SCAN is typically 20 to 30% too narrow, by our tests."], "caution": "Some of these results are doubtful; see the notes after them.", "values": {"net_doping_per_cm3": [1e+18, 1e+19, 1e+20, 1e+21], "seebeck_coefficient_microvolt_per_K": {"300 K": [-331, -150, -41, null], "600 K": [-422, -230, -80, null], "900 K": [-476, -281, -113, null]}, "seebeck_coefficient_with_scattering_by_density_of_states_microvolt_per_K": {"300 K": [-286, -112, -22, null], "600 K": [-373, -184, -47, null], "900 K": [-424, -231, -72, null]}, "seebeck_coefficient_by_axis_microvolt_per_K": {"a": {"300 K": [-331, -150, -41, null], "600 K": [-421, -230, -79, null], "900 K": [-475, -281, -113, null]}, "b": {"300 K": [-332, -150, -41, null], "600 K": [-422, -230, -80, null], "900 K": [-476, -281, -113, null]}, "c": {"300 K": [-331, -150, -41, null], "600 K": [-422, -230, -80, null], "900 K": [-476, -281, -114, null]}}, "conductivity_over_relaxation_time_1e18_per_ohm_m_s": {"300 K": [0.098, 0.96, 8.7, null], "600 K": [0.094, 0.93, 8.6, null], "900 K": [0.091, 0.9, 8.4, null]}, "conductivity_over_relaxation_time_by_axis_1e18_per_ohm_m_s": {"a": {"300 K": [0.099, 0.97, 8.7, null], "600 K": [0.095, 0.94, 8.6, null], "900 K": [0.091, 0.9, 8.4, null]}, "b": {"300 K": [0.1, 1.0, 9.1, null], "600 K": [0.099, 0.98, 9.0, null], "900 K": [0.095, 0.94, 8.8, null]}, "c": {"300 K": [0.092, 0.9, 8.1, null], "600 K": [0.089, 0.88, 8.1, null], "900 K": [0.085, 0.85, 7.9, null]}}, "fermi_level_above_the_conduction_band_bottom_eV": {"300 K": [-0.03, 0.05, 0.26, null], "600 K": [-0.12, 0.01, 0.25, null], "900 K": [-0.23, -0.04, 0.23, null]}, "conductivity_mass_in_electron_masses": {"300 K": [0.29, 0.29, 0.33, null], "600 K": [0.3, 0.3, 0.33, null], "900 K": [0.31, 0.31, 0.34, null]}, "seebeck_mass_in_electron_masses": {"300 K": [0.28, 0.28, 0.29, null], "600 K": [0.29, 0.29, 0.3, null], "900 K": [0.29, 0.29, 0.3, null]}, "highest_power_factor_over_relaxation_time_1e10_W_per_m_K2_s": {"300 K": 2.2, "600 K": 6.0, "900 K": 11}, "doping_at_that_power_factor_per_cm3": {"300 K": 1e+19, "600 K": 4e+19, "900 K": 7e+19}, "seebeck_coefficient_at_that_power_factor_microvolt_per_K": {"300 K": -130, "600 K": -132, "900 K": -134}, "gap_of_these_bands_eV": 2.65}, "structure": {"cell": {"a": 9.659, "b": 3.22, "c": 11.322}, "sites": [["Ca", "4c", 0.2446, 0.25, 0.1522], ["In", "4c", 0.0692, 0.25, 0.3867], ["In", "4c", 0.0837, 0.25, 0.8943], ["O", "4c", 0.0874, 0.25, 0.5747], ["O", "4c", 0.2935, 0.25, 0.8226], ["O", "4c", 0.3742, 0.25, 0.5267], ["O", "4c", 0.4738, 0.25, 0.2827]], "relaxed_in": "r²SCAN", "starting_structure": "a calculated one from the Open Quantum Materials Database"}, "ground_state": {"method": "r²SCAN", "program": "dft", "energy_above_hull_meV_per_atom": 0, "magnetic_order": "none"}, "notes_on_the_results": {"notes": ["The bands have a gap of 2.65 eV, against a gap of 2.65 eV without spin–orbit coupling.", "Within 0.3 eV of their bottom, the conduction bands have minima at Γ (one valley).", "The sums count the calculated bands' states within 1.2 eV of the band edges, with BoltzTraP2's limit on the Fermi function's argument (fd._FD_XMAX) set to 60. For the second set, our script finds the mean squared velocity at each energy in bins of 0.005 meV, on up to eight randomly shifted k-meshes.", "BoltzTraP2 interpolated the bands from 828 k-points that symmetry leaves distinct, and misses further points near the edges by about 1 meV. The crystal's lattice planes lie up to 11.3 Å apart, so each k-point near a band edge was put on a line of 16 across the zone, at right angles to those planes. As a check, the sums were repeated with lines of half as many, and with a Fourier series that is smoother from one line to the next, each time with other random shifts. That changes the given tables of Seebeck coefficients and conductivities by 2% or less, with a coefficient's size taken as at least 86 μV/K and at most 500.", "A null Seebeck coefficient at one doping is where the Fermi level would lie over 0.5 eV beyond the gap, which wasn't calculated."]}, "run_times": {"this_property": ["r²SCAN+SOC single point with band energies, 3 runs (28 atoms, 24 k-points): from 32 s (bands at 30 k-points) to 1.8 min (bands at 135 k-points) on 16 vCPUs (AMD EPYC), summing to 3.5 min.", "r²SCAN+SOC single point with band energies, 4 runs (28 atoms, 24 k-points): from 1.8 min (bands at 158 k-points) to 4.7 min (bands at 159 k-points) on 16 vCPUs (Intel Xeon), summing to 14 min.", "BoltzTraP2, band interpolation and Boltzmann transport, 3 runs (28 atoms, 24 bands): from 25 s (445 irreducible k-points) to 34 s (828 irreducible k-points) on 4 vCPUs (AMD EPYC), summing to 86 s.", "BoltzTraP2, band interpolation and search for valleys (28 atoms, 24 bands, 200 irreducible k-points): 3 s on 4 vCPUs (AMD EPYC).", "Together these used 4.8 vCPU-hours."]}}